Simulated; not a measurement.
{"fragment": "Ta(CH3)2Cl", "formula": "TaC2H6Cl", "face": "TaSi₂(10-12)", "about": "Part of a network of reactions for the thermal atomic layer deposition of TaSi2 on itself. The slab was cut from the crystal at rev-vdW-DF2's lattice (a = 4.800, c = 6.586 Å), and is 7.6 Å thick, with its lowest 52% of atoms held and Si outermost. In rev-vdW-DF2 it had the lowest surface energy of 24 endings of 6 low-index faces that aren't polar, each in its smallest cell, at chemical potentials midway between those of the film's equilibria with its two neighbouring solids. In rev-vdW-DF2's tests of this slab with Cl, CO and an adatom, a finer k-mesh than the energies' moved an energy of adsorption by up to 0.009 eV (0.6%), a wider cell (where the site was the same) by 0.01 eV (0.7%), and more held layers by 0.06 eV (3.8%), where the percentages are of those energies' mean size.", "method": "Plane-wave PAW DFT. rev-vdW-DF2 made the structures and vibrations, from starts that learned potentials proposed, and r²SCAN+rVV10, optB88-vdW and RPBE are single points on those structures. optB88-vdW is close kin to rev-vdW-DF2, so their agreement shows little, and RPBE has no dispersion, so it binds large fragments too weakly. A star marks what is adsorbed. Each fragment is alone in its cell on a clean face, where a film that grows is crowded and rough. Energies are electronic, with no zero-point energy unless they say so. The slab is Ta27Si60, with its lowest 45 atoms held, in a cell of 1.53 nm² by 25 Å, with a dipole correction. Its k-mesh is 2×2 shifted for structures and 3×3 shifted for energies, which are extrapolated from a Gaussian smearing of 0.2 eV. Each energy had a search for lower electronic states. rev-vdW-DF2's also tested for a magnet, and the other methods have spin only where it found one. Free molecules and solids were relaxed in rev-vdW-DF2 too, in cells and meshes of their own, and each method has one cutoff for them and the slab. Atoms count as bonded within 1.22 times the sum of their covalent radii plus 0.1 Å, and hollows of different stacking aren't told apart. Wavenumbers are with the slab held still, so by the reduced mass the stretch of a bond to one of its atoms is too low, by up to about half where that atom is much the lighter.", "search": "The learned potential PET-MAD relaxed 112 starts, which were made by docking it at random sites. It then tried 64 changes to the lowest. Another learned potential relaxed 144 more starts. DFT relaxed 5 of the proposed structures.", "known_errors": ["Against 9 binding energies of H, O and small molecules on Ru, Rh and Ir, derived from measurements, the mean absolute error was 0.33 eV (29% of the mean size) in rev-vdW-DF2, 0.49 (43%) in r²SCAN+rVV10, 0.33 (29%) in optB88-vdW and 0.29 (25%) in RPBE. In rev-vdW-DF2, all of them were too strong. RPBE's error is mostly that of NH₃ and two alkanes, which it binds too weakly or not at all. In rev-vdW-DF2, 7 differences between them of over 0.2 eV (0.61 on average) were 25% off, and 100% had the right sign. So rev-vdW-DF2 missed our pass mark (0.2 eV and 25%, with differences under 50% off and 85% right in sign). Trends between faces are barely tested. No measured case had a halogen, a precursor or a large ligand, or was on Mo or a compound.", "In all 26 whole reactions that were checked against tabulated enthalpies (of metal halides, carbonyls and RuO₄), all four methods put the way from the gaseous precursor to the film too far uphill, by a mean 1.6 to 1.9 eV a molecule (47% to 57% of the mean size). Their spread doesn't show this error, and how it's shared among the steps is unknown.", "A random 75 early fragments were searched again, about three times as hard and from another seed. In rev-vdW-DF2 that found a state over 0.1 eV lower (3% of a mean formation energy) in 6 of them, by at most 0.8 eV. The larger ones among them had had about 50 to 65 starts on PET-MAD, where later ones have 112."], "first_starts_that_became_something_else_on_PET-MAD": {"Ta(CH3)Cl* + CH3*": 9, "Ta(CH3)* + CH3* + Cl*": 1, "Ta(CH3)2* + Cl*": 1, "TaCl* + 2 CH3*": 1}, "formation_energy_eV": {"reaction": "Ta(solid) + 2 CH4(g) + HCl(g) → Ta(CH3)2Cl* + 1.5 H2(g)", "rev-vdW-DF2": -0.55, "r²SCAN+rVV10": -0.85, "optB88-vdW": -0.61, "RPBE": 0.5, "range": "1.35 eV, 215% of their mean size (0.30 eV without RPBE)", "signs": "differ, but only by RPBE's"}, "in_rev-vdW-DF2": {"bonded": "Ta to 4 Si and 2 Ta; C to 1 Ta; H to 1 Ta; Cl to 1 Ta", "bonds_to_the_slab_Å": {"Ta1–Si(s)": [2.6, 2.6, 2.64, 2.87], "Ta1–Ta(s)": [2.95, 3.42], "C2–Ta(s)": [2.58], "H3–Ta(s)": [2.25], "Cl10–Ta(s)": [2.59]}, "own_bonds_Å": {"Ta1–C2": 2.24, "Ta1–C6": 2.2, "Ta1–Cl10": 2.49}, "bader_charge_e": -0.06, "bader_charges_e": {"Ta1": 1.49, "C2": -0.49, "C6": -0.44, "Cl10": -0.62}, "work_function_eV": {"clean": 4.94, "with_it": 4.74}, "d_band_centre_of_the_bonded_atoms_when_clean_eV": 0.62, "largest_move_of_a_slab_atom_Å": 0.92, "wavenumbers_cm-1": "66 79 102 123 136 153 178 203 212 259 277 299 441 469 517 584 590 696 1144 1228 1315 1370 1380 1385 2693 2895 2899 2963 2996 3011", "poses_and_their_eV_above_it_on_the_structures_mesh": [["Ta to 4 Si and 2 Ta; C to 1 Ta; H to 1 Ta; Cl to 1 Ta", 0.0], ["Ta to 4 Si and 2 Ta; C to 1 Ta (×2); H to 1 Ta (×2)", 0.03], ["Ta to 4 Si and 2 Ta; C to 1 Ta (×2); H to 1 Ta (×2)", 0.06], ["Ta to 3 Si and 3 Ta; C to 1 Ta; Cl to 1 Ta", 0.41]], "structure_Å": "Ta1 0.00 0.00 1.03; C2 0.36 2.04 1.87; H3 0.29 3.08 1.43; H4 1.27 2.04 2.48; H5 -0.54 2.04 2.53; C6 0.96 -0.70 2.89; H7 0.31 -0.44 3.74; H8 1.96 -0.29 3.09; H9 1.05 -1.80 2.87; Cl10 -1.88 -1.46 1.77; Si(s) -0.28 -0.21 -1.54; Ta(s) -2.70 -1.20 -0.68; Ta(s) 0.50 2.35 -0.68; Si(s) 1.55 -1.80 -0.58; Si(s) 2.33 0.55 -0.08; Si(s) -1.99 1.30 -0.03"}, "doubts": ["Some of these results are doubtful; see the notes after them."], "notes_on_the_results": {"doubts": ["It moves distant atoms of the slab by up to 0.92 Å, so its energy may include a change of the face itself."]}, "run_times": ["a search for a fragment's poses with the learned potential PET-MAD (97 atoms): 646 s on 16 vCPUs (Intel Xeon).", "relaxations with a learned potential, and not DFT (97 atoms): 27 s on one shared H100.", "rev-vdW-DF2 relaxation of a slab, 6 runs (87 to 97 atoms): 36 to 941 s each on 16 vCPUs (AMD EPYC, Intel Xeon).", "rev-vdW-DF2 single point on a slab, with a search for lower electronic states, 4 runs (87 to 97 atoms): 24 to 706 s each on 16 vCPUs (AMD EPYC, Intel Xeon).", "r²SCAN+rVV10 single point on a slab, with a search for lower electronic states, 2 runs (87 to 97 atoms): 135 to 385 s each on 16 vCPUs (AMD EPYC, Intel Xeon).", "optB88-vdW single point on a slab, with a search for lower electronic states, 2 runs (87 to 97 atoms): 43 to 176 s each on 16 vCPUs (AMD EPYC, Intel Xeon).", "RPBE single point on a slab, with a search for lower electronic states, 2 runs (87 to 97 atoms): 48 to 168 s each on 16 vCPUs (AMD EPYC, Intel Xeon).", "rev-vdW-DF2 force constants of an adsorbate by finite differences in the DFT code, 2 runs (97 atoms): 545 to 1,779 s each on 16 vCPUs (AMD EPYC, Intel Xeon)."]}